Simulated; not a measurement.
{"formula": "PuNiGa", "space_group": "P-62m", "property": "relaxed structure and formation energy", "method": {"name": "r²SCAN", "program": "dft", "known_error": "On compounds of Pa to Cm in our tests, with or without rVV10, it missed over 50 measured formation enthalpies by 0.07 to 0.08 eV per atom and 147 volumes by 2.2% on average."}, "notes": ["A learned potential took the relaxation's first steps, and DFT finished it. No distortion of lower symmetry was looked for, except any that an order of spins or orbitals brings, so the crystal may be unstable against one.", "The hull is built from a list of measured and predicted phases of these elements, in the same method. Most of those were relaxed by a learned potential and then loosely by DFT, which in a few left the potential's cell as it was.", "In our tests the cohesive energies of 22 transition metals missed by 0.4 eV per atom on average, and a compound carries its elements' errors in proportion.", "In our tests the cohesive energies of Th to Cm missed by up to 1 eV per atom.", "The density takes Pu's mass number as 244.", "The states at the Fermi level are averaged over about 0.1 eV.", "A label such as Ni1 counts that element's sites, in the structure's order.", "A partly filled 5f shell has several states in r²SCAN, and a calculation can end in one that is up to 0.1 eV per atom above the lowest, with another gap and another ranking of the magnetic orders. In our tests, r²SCAN's volumes for metals with moments on plutonium ran from 6% too small to 10% too large.", "The moments on plutonium are the spins alone, without the orbital moment, which opposes the spin and is usually as large or larger. The real moments on plutonium, and their order, may be quite different, and in many such metals they vanish. With five 5f electrons plutonium's real moment is about 1 μB at most, and with six it is zero, so a larger spin here doesn't mean a larger real moment.", "Plutonium has no stable isotope, so this crystal is radioactive.", "DFT can miss strong correlation in the 5f bands of plutonium, so the real states at the Fermi level may be quite different.", "r²SCAN can give a metal moments that are too large, or that the real one lacks, and can choose the wrong order."], "caution": "Some of these results are doubtful; see the notes after them.", "values": {"formation_energy_eV_per_atom": -0.505, "energy_above_hull_meV_per_atom": 0, "cohesive_energy_eV_per_atom": 4.08, "band_gap_eV": 0.0, "states_at_fermi_level_per_eV_per_atom": 0.83, "unenhanced_sommerfeld_coefficient_mJ_per_K2_per_mol_of_atoms": 1.95, "density_g_per_cm3": 11.75, "volume_Å3_per_atom": 17.55, "magnetic_order": "antiferromagnetic", "kind_of_order_is_decided_in_this_method": true, "net_moment_μB_per_formula_unit": 0.0, "formation_energy_with_spin_orbit_eV_per_atom": -0.526, "band_gap_with_spin_orbit_eV": 0.0, "states_at_fermi_level_with_spin_orbit_per_eV_per_atom": 0.64, "dimensions_of_bonding": 3, "is_polar": false, "nearest_neighbours_Å": {"Ni–Ga": 2.53, "Pu–Ni": 2.82}, "neighbours": {"Pu": "5 Ni (4 at 2.82 and 1 at 2.92 Å), 6 Ga (2 at 3.03 and 4 at 3.21 Å) and 4 Pu at 3.50 Å", "Ni1": "6 Ga at 2.53 Å and 3 Pu at 2.92 Å", "Ni2": "3 Ga at 2.67 Å and 6 Pu at 2.82 Å", "Ga": "4 Ni (2 at 2.53 and 2 at 2.67 Å), 2 Ga at 2.74 Å and 6 Pu (2 at 3.03 and 4 at 3.21 Å)"}, "shortest_distances_of_other_pairs_Å": {"Ni–Ni": 3.92}, "lowest_mixture_of_other_formulas": [{"formula": "PuNi2Ga", "space_group": "Pmma", "share_of_atoms": 0.556, "formation_energy_eV_per_atom": -0.438, "structure_is_from": "Alexandria"}, {"formula": "Pu2NiGa3", "space_group": "P6_3/mmc", "share_of_atoms": 0.333, "formation_energy_eV_per_atom": -0.532, "structure_is_from": "Alexandria"}, {"formula": "Pu3Ga", "space_group": "Pm-3m", "share_of_atoms": 0.111, "formation_energy_eV_per_atom": -0.416, "structure_is_from": "the Materials Project"}], "energy_above_that_mixture_meV_per_atom": -38}, "structure": {"cell": {"a": 6.795, "c": 3.95}, "sites": [["Pu", "3f", 0.4295, 0, 0], ["Ni", "1a", 0, 0, 0], ["Ni", "2d", "1/3", "2/3", 0.5], ["Ga", "3g", 0.7673, 0, 0.5]], "relaxed_in": "r²SCAN", "before_relaxation": {"source": "a calculated one from the Materials Project", "space_group": "P-62m", "cell": {"a": 6.744, "c": 4.006}, "sites": [["Pu", "3f", 0.4269, 0, 0], ["Ni", "1a", 0, 0, 0], ["Ni", "2d", "1/3", "2/3", 0.5], ["Ga", "3g", 0.7667, 0, 0.5]]}}, "notes_on_the_results": {"notes": ["The values with spin–orbit coupling rest on a further run, with no atom moved and the spins started along c. All the others leave it out. With Pa to Cm we haven't tested the coupling's effect on the formation energy, which can differ much between functionals. The coupling's change in the states at the Fermi level is so large that it may come from a sharp peak in the density of states, and is then unreliable.", "The formation energy is relative to distorted δ-Pu (not its usual form, antiferromagnetic in r²SCAN, unlike the real metal), ferromagnetic fcc Ni and α-Ga.", "No other structure of this formula was found to lie lower.", "The relaxed crystal is itself among the listed phases, one from the Materials Project, and the Materials Project or the COD lists a sample in its space group.", "In its magnetic order, a distortion shifts atoms by up to 0.03 Å, which is averaged out in the structure that is given."]}, "run_times": {"relaxation_and_ground_state": ["r²SCAN single point, 4 runs (9 atoms, spin-polarised): from 44 s (96 k-points) to 3.2 min (360 k-points, light settings) on 4 vCPUs (AMD EPYC), summing to 7.4 min.", "r²SCAN single point, 10 runs (18 atoms, spin-polarised): from 29 s to 12 min (both of those: 180 k-points, light settings) on 16 vCPUs (AMD EPYC), summing to 37 min.", "r²SCAN single point, 2 runs (18 atoms, spin-polarised): 5.8 min (300 k-points) and 6.0 min (180 k-points, light settings) on 32 vCPUs (AMD EPYC).", "r²SCAN relaxation, 3 runs (spin-polarised): from 2.6 min (9 atoms, 360 k-points, 8 steps) to 11 min (18 atoms, 144 k-points, 6 steps) on 16 vCPUs (AMD EPYC), summing to 20 min.", "r²SCAN single point with band energies (18 atoms, 300 k-points, bands at 141 k-points, spin-polarised): 4.5 min on 16 vCPUs (AMD EPYC).", "r²SCAN single point with density of states (18 atoms, 75 k-points, 600-point k-mesh for the density of states, spin-polarised): 82 s on 16 vCPUs (AMD EPYC).", "r²SCAN+SOC single point with density of states (18 atoms, 75 k-points, 600-point k-mesh for the density of states): 14 min on 16 vCPUs (AMD EPYC).", "Together these used 27 vCPU-hours."]}}